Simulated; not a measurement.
{"material": "amorphous SiO₂/largely crystalline HfO₂ with an oxide layer of 50% Al and 50% Sn", "family": "dipole layers between amorphous silica and largely crystalline hafnia", "design": {"dopant": "Al", "codopant": "Sn", "share": 50}, "added_cations_1e14_per_cm2": {"Al": 3.63, "Sn": 3.63}, "method": "Learned potentials made this structure. NEP89 quenched the two films, and PET-MAD relaxed them, and then, with every mass set to 25 u, melted the middle of the stack at 5000 K, held it at 3200 K for 4.5 ps, cooled it to 1400 K in 9 ps and then to 100 K, and relaxed it. r²SCAN at 500 eV (PAW, Γ point, dipole correction) then relaxed it for up to 12 steps, towards 0.12 eV/Å. Atoms tagged 0 stayed where the potentials put them, and those tagged 2 moved as one body. The undoped stacks' and crystalline oxides' values were calculated beforehand in the DFT code, with the same PAW files. A threshold shift is the vacuum step of a blank, which is the same stack with a layer of HfO₂, less this stack's.", "check_against_measurements": "This method missed its check: for six elements, differences between mean shifts were 0.32 V off, where 0.25 was allowed and predicting no change gives 0.44. That supports a large change's direction, and not its size. The other quantities are unchecked. Measured with Al alone, in other stacks: +40 mV for each 10¹⁴/cm² (Suarez-Segovia et al., IEEE Electron Device Letters), and +0.12 V for 0.56 nm of its oxide (Zheng et al., IEEE Transactions on Electron Devices, 2022). No measured shift was compared for Sn.", "limits": "There is no silicon channel, gate metal or fixed charge, and the layer was put at the interface by hand. The potentials have no explicit long-range electrostatics. PET-MAD's energies favour large dipoles more than r²SCAN's do, so it probably exaggerates differences between layers. The slab's free faces can set its gap. The melt's height is fixed by an assumed volume for each oxide, which the added thickness mostly repeats.", "note": "This is one small glass. Its step scatters from glass to glass by 0.6 to 1.2 V, depending on the layer, so only the mean of many is a prediction. A state's shares are as the DFT code divides it among the atoms, and another division would give other shares.", "zero_of_the_shifts": "The blank only adds HfO₂ to HfO₂, which should shift nothing, yet its vacuum step lies 0.26 ± 0.05 V from that of the stack with no layer, for an unknown cause. So the zero of these shifts is unsure by about that much, and those from the blank were mostly more negative than the measured ones.", "threshold_shift_of_all_cells_V": {"mean": 0.034, "standard_error": 0.079, "cells": 118, "mean_from_the_stack_with_no_layer": 0.298}, "r2SCAN": {"vacuum_step_hafnia_less_silica_eV": -1.666, "slab_gap_eV": 3.043, "highest_filled_state_shares": {"Si": 0.0, "O": 0.95, "Hf": 0.04, "Sn": 0.0, "Al": 0.0}, "lowest_empty_state_shares": {"Si": 0.02, "O": 0.55, "Hf": 0.05, "Sn": 0.36, "Al": 0.02}, "threshold_shift_V": 0.418, "largest_force_left_eV_per_angstrom": 0.044, "dopants": {"Al": {"effective_coordination_number": 4.4, "oxygen_bond_angstrom": 1.809, "share_of_its_oxygens_on_Si": 0.13, "share_of_its_oxygens_on_Hf": 0.6}, "Sn": {"effective_coordination_number": 4.64, "oxygen_bond_angstrom": 2.008, "share_of_its_oxygens_on_Si": 0.38, "share_of_its_oxygens_on_Hf": 0.31}}, "Si_O_Si_bridges": 44, "oxygens_on_one_Si": 8, "O_O_bonds": 0}, "structure_from_the_learned_potentials": {"cell_angstrom": [10.5, 10.5, 29.0], "elements": "Si O O O O O O Si O Si O O Si O Si Si O O O O O O O Si O Si Si Si O Si O O Si O Si O O O Si Si O O O O O O Si Si O O O O O O Si Si O O O O O Si Si O O O O Si O Si O Si Hf O O Hf O O Hf Hf Hf O O Hf O O Hf O O O O O O Hf Hf O O Hf O O O O O O O O Hf O O Hf O O Hf Hf O O Hf O O O O O O Hf O Hf O O O Hf O O O Hf Hf Hf Hf O O O O O Hf Hf O O O Sn O Sn Sn O Al O O O O O Sn O Al O Al Al O O", "tags": "1110101010101110100110010101011000111110100101100001110011010011010000012111122211122211212122121112111211122212212212112221211112122121212122221111111111111111111111", "positions_angstrom": [[7.548, 4.066, 12.07], [3.645, 8.507, 10.189], [8.076, 2.416, 15.097], [4.388, 4.452, 6.274], [1.873, 7.036, 11.567], [7.135, 4.186, 6.206], [5.892, 8.39, 13.361], [8.097, 5.47, 6.582], [4.227, 3.945, 11.511], [2.338, 1.19, 6.018], [6.478, 1.363, 10.002], [5.652, 2.505, 7.651], [5.039, 7.742, 9.887], [7.395, 6.614, 10.009], [0.053, 7.285, 14.811], [0.326, 8.301, 8.643], [0.151, 1.164, 14.675], [5.387, 7.601, 8.251], [7.51, 8.94, 7.184], [7.003, 0.014, 12.287], [1.01, 4.538, 11.73], [2.685, 3.723, 7.986], [7.8, 0.941, 7.775], [0.897, 2.959, 11.313], [9.202, 10.196, 5.629], [6.343, 1.308, 11.609], [0.176, 9.542, 5.96], [0.6, 6.089, 11.929], [9.549, 5.746, 5.881], [3.717, 2.425, 11.278], [9.842, 6.334, 10.957], [5.148, 8.707, 5.989], [6.307, 1.23, 8.423], [0.181, 9.492, 7.575], [2.261, 8.525, 11.017], [6.395, 5.128, 12.454], [9.348, 8.268, 9.375], [4.818, 6.364, 10.766], [7.364, 5.161, 9.296], [5.132, 10.328, 6.246], [10.192, 2.238, 12.091], [1.743, 5.409, 6.046], [5.978, 4.854, 8.487], [2.247, 2.267, 11.906], [0.517, 6.892, 7.853], [3.535, 2.015, 9.707], [4.842, 5.359, 12.047], [0.481, 6.482, 6.279], [0.49, 7.967, 5.493], [2.345, 2.781, 5.56], [3.814, 0.568, 5.7], [6.066, 8.749, 10.648], [1.27, 8.84, 9.791], [0.123, 6.521, 13.408], [2.765, 4.144, 6.415], [6.256, 7.944, 6.921], [7.756, 4.097, 10.444], [3.014, 9.467, 15.051], [8.501, 5.274, 8.157], [4.754, 1.378, 11.942], [6.557, 0.323, 5.583], [7.849, 10.387, 6.514], [6.77, 8.926, 12.094], [8.221, 8.205, 11.906], [1.267, 0.123, 5.388], [0.98, 2.668, 9.702], [5.297, 0.058, 7.871], [2.272, 2.344, 8.731], [1.971, 1.234, 7.601], [5.749, 4.013, 7.097], [7.004, 6.656, 6.302], [8.706, 7.409, 10.564], [10.113, 2.097, 23.177], [4.642, 9.608, 18.216], [2.78, 4.314, 15.785], [0.71, 5.54, 19.494], [6.898, 2.578, 17.7], [3.715, 3.846, 23.603], [2.272, 7.345, 22.081], [4.863, 5.594, 23.169], [3.405, 3.689, 18.352], [2.209, 8.825, 17.796], [4.643, 5.33, 17.491], [10.111, 5.596, 23.185], [6.113, 5.595, 21.584], [6.155, 0.344, 23.551], [0.485, 1.939, 19.482], [2.117, 3.882, 19.966], [8.963, 7.348, 23.612], [4.883, 7.259, 19.39], [8.966, 0.353, 23.611], [2.042, 0.295, 19.714], [8.964, 3.845, 23.607], [4.862, 9.092, 23.175], [3.182, 0.442, 17.98], [0.862, 9.09, 21.6], [1.728, 2.493, 17.842], [8.682, 3.804, 18.211], [7.402, 3.822, 19.908], [0.906, 3.848, 23.55], [7.305, 7.296, 20.015], [0.302, 3.56, 15.539], [4.143, 1.768, 19.18], [3.39, 9.093, 21.788], [10.167, 5.198, 17.606], [2.886, 1.633, 14.257], [3.401, 7.217, 18.147], [8.642, 2.098, 21.788], [0.906, 0.347, 23.55], [7.528, 7.347, 22.078], [7.586, 5.566, 17.904], [3.715, 7.345, 23.602], [10.114, 9.096, 23.187], [6.171, 5.644, 19.382], [8.641, 9.099, 21.8], [3.387, 5.595, 21.786], [8.826, 7.32, 17.59], [0.869, 2.096, 21.594], [4.542, 7.413, 16.042], [6.909, 0.371, 19.874], [0.861, 5.6, 21.598], [3.394, 2.094, 21.793], [6.156, 3.852, 23.55], [6.031, 2.189, 19.546], [3.715, 0.343, 23.606], [6.256, 8.997, 19.32], [4.11, 2.062, 16.794], [4.904, 4.048, 19.646], [2.156, 5.496, 17.968], [7.529, 0.348, 22.083], [2.108, 7.275, 19.863], [8.64, 5.598, 21.797], [6.155, 7.341, 23.546], [0.588, 9.065, 19.412], [7.526, 3.848, 22.078], [6.356, 2.056, 15.843], [4.862, 2.095, 23.182], [10.033, 0.214, 19.689], [6.116, 2.101, 21.599], [10.026, 7.228, 19.395], [0.905, 7.347, 23.56], [6.116, 9.091, 21.593], [2.277, 3.844, 22.077], [2.278, 0.344, 22.079], [5.89, 0.194, 15.441], [4.138, 5.86, 13.446], [7.339, 8.575, 17.74], [4.447, 5.487, 15.388], [10.22, 8.874, 17.505], [9.644, 2.805, 13.949], [4.933, 9.072, 14.943], [9.152, 7.158, 15.608], [1.096, 4.992, 16.399], [10.011, 3.788, 19.741], [9.749, 2.144, 17.693], [2.135, 9.655, 12.179], [5.169, 3.557, 14.992], [8.79, 4.358, 13.044], [1.761, 0.083, 13.89], [7.058, 2.541, 12.347], [3.533, 2.766, 15.284], [1.471, 0.402, 16.671], [1.091, 9.198, 16.442], [0.522, 1.92, 16.424], [1.218, 6.633, 15.759], [0.519, 8.89, 14.764]]}, "structure_after_r2SCAN": {"cell_angstrom": [10.5, 10.5, 29.0], "elements": "Si O O O O O O Si O Si O O Si O Si Si O O O O O O O Si O Si Si Si O Si O O Si O Si O O O Si Si O O O O O O Si Si O O O O O O Si Si O O O O O Si Si O O O O Si O Si O Si Hf O O Hf O O Hf Hf Hf O O Hf O O Hf O O O O O O Hf Hf O O Hf O O O O O O O O Hf O O Hf O O Hf Hf O O Hf O O O O O O Hf O Hf O O O Hf O O O Hf Hf Hf Hf O O O O O Hf Hf O O O Sn O Sn Sn O Al O O O O O Sn O Al O Al Al O O", "tags": "1110101010101110100110010101011000111110100101100001110011010011010000012111122211122211212122121112111211122212212212112221211112122121212122221111111111111111111111", "positions_angstrom": [[7.665, 3.93, 12.045], [3.684, 8.402, 10.137], [8.241, 2.042, 14.955], [4.388, 4.452, 6.274], [1.932, 6.852, 11.432], [7.135, 4.186, 6.206], [5.99, 8.128, 13.225], [8.097, 5.47, 6.582], [4.43, 3.85, 11.37], [2.338, 1.19, 6.018], [6.507, 1.303, 9.995], [5.652, 2.505, 7.651], [5.101, 7.687, 9.872], [7.413, 6.568, 10.009], [0.139, 6.871, 14.694], [0.326, 8.301, 8.643], [0.242, 0.765, 14.535], [5.387, 7.601, 8.251], [7.51, 8.94, 7.184], [7.013, -0.088, 12.305], [0.998, 4.398, 11.584], [2.685, 3.723, 7.986], [7.8, 0.941, 7.775], [0.962, 2.816, 11.272], [9.202, 10.196, 5.629], [6.378, 1.206, 11.592], [0.176, 9.542, 5.96], [0.634, 5.939, 11.758], [9.549, 5.746, 5.881], [3.804, 2.367, 11.217], [9.892, 6.263, 10.795], [5.148, 8.707, 5.989], [6.307, 1.23, 8.423], [0.181, 9.492, 7.575], [2.309, 8.362, 10.949], [6.541, 5.026, 12.448], [9.338, 8.279, 9.34], [4.927, 6.313, 10.765], [7.378, 5.116, 9.295], [5.132, 10.328, 6.246], [10.298, 1.999, 12.005], [1.743, 5.409, 6.046], [5.978, 4.854, 8.487], [2.362, 2.299, 11.909], [0.517, 6.892, 7.853], [3.555, 1.969, 9.663], [4.997, 5.248, 11.978], [0.481, 6.482, 6.279], [0.49, 7.967, 5.493], [2.345, 2.781, 5.56], [3.814, 0.568, 5.7], [6.12, 8.724, 10.599], [1.288, 8.781, 9.79], [0.135, 6.265, 13.238], [2.765, 4.144, 6.415], [6.256, 7.944, 6.921], [7.81, 4.031, 10.411], [3.17, 8.992, 15.011], [8.501, 5.274, 8.157], [4.794, 1.295, 11.915], [6.557, 0.323, 5.583], [7.849, 10.387, 6.514], [6.848, 8.826, 12.035], [8.316, 8.153, 11.851], [1.267, 0.123, 5.388], [0.977, 2.543, 9.676], [5.297, 0.058, 7.871], [2.272, 2.344, 8.731], [1.971, 1.234, 7.601], [5.749, 4.013, 7.097], [7.004, 6.656, 6.302], [8.749, 7.356, 10.499], [10.521, 1.492, 22.911], [4.83, 8.91, 17.997], [3.004, 3.909, 15.513], [1.049, 4.973, 19.257], [7.162, 2.041, 17.468], [4.123, 3.24, 23.338], [2.681, 6.739, 21.816], [5.272, 4.988, 22.904], [3.726, 3.132, 18.096], [2.436, 8.279, 17.62], [4.956, 4.786, 17.275], [10.519, 4.991, 22.92], [6.521, 4.99, 21.319], [6.563, -0.262, 23.285], [0.817, 1.38, 19.248], [2.466, 3.29, 19.705], [9.372, 6.742, 23.346], [5.229, 6.653, 19.23], [9.375, -0.252, 23.346], [2.385, -0.259, 19.442], [9.372, 3.239, 23.341], [5.27, 8.486, 22.91], [3.444, -0.134, 17.684], [1.271, 8.484, 21.334], [2.02, 1.958, 17.578], [9.0, 3.246, 17.973], [7.746, 3.223, 19.658], [1.314, 3.242, 23.284], [7.706, 6.711, 19.69], [0.522, 3.133, 15.385], [4.489, 1.148, 18.846], [3.799, 8.488, 21.522], [10.46, 4.691, 17.425], [2.966, 1.171, 14.15], [3.749, 6.742, 17.975], [9.05, 1.492, 21.522], [1.315, -0.259, 23.284], [7.936, 6.741, 21.812], [7.859, 4.965, 17.649], [4.123, 6.739, 23.337], [10.522, 8.49, 22.921], [6.482, 5.03, 19.139], [9.05, 8.493, 21.535], [3.795, 4.989, 21.521], [9.046, 6.772, 17.526], [1.278, 1.49, 21.329], [4.78, 6.933, 15.934], [7.216, -0.235, 19.592], [1.269, 4.994, 21.332], [3.802, 1.488, 21.528], [6.564, 3.246, 23.284], [6.352, 1.585, 19.292], [4.124, -0.263, 23.34], [6.532, 8.404, 19.078], [4.358, 1.629, 16.509], [5.229, 3.433, 19.404], [2.464, 4.996, 17.719], [7.937, -0.258, 21.818], [2.479, 6.71, 19.652], [9.048, 4.992, 21.531], [6.563, 6.736, 23.28], [0.906, 8.494, 19.215], [7.934, 3.242, 21.812], [6.513, 1.607, 15.646], [5.27, 1.489, 22.917], [10.374, -0.338, 19.508], [6.524, 1.496, 21.334], [10.379, 6.652, 19.261], [1.313, 6.741, 23.294], [6.524, 8.485, 21.327], [2.685, 3.239, 21.812], [2.686, -0.262, 21.813], [6.068, -0.282, 15.381], [4.251, 5.644, 13.379], [7.547, 8.034, 17.471], [4.703, 5.032, 15.212], [10.446, 8.3, 17.374], [9.786, 2.49, 13.85], [5.089, 8.617, 14.881], [9.29, 6.637, 15.527], [1.36, 4.568, 16.185], [10.349, 3.227, 19.508], [10.022, 1.576, 17.497], [2.211, 9.43, 12.147], [5.368, 3.129, 14.718], [8.927, 4.111, 13.016], [1.824, -0.371, 13.918], [7.132, 2.422, 12.304], [3.725, 2.356, 15.023], [1.636, -0.143, 16.468], [1.308, 8.618, 16.297], [0.758, 1.428, 16.211], [1.374, 6.227, 15.56], [0.606, 8.474, 14.661]]}, "run_times": ["melt and quench of 2 cells with the learned potential PET-MAD, 64 runs (166 atoms): 2,218 to 4,771 s each on 4 vCPUs (AMD EPYC, Intel Xeon).", "r²SCAN relaxation, 128 runs (166 atoms): 93 to 1,556 s each on 16 vCPUs (AMD EPYC, Intel Xeon).", "HSE06 single point, 4 runs (166 atoms): 420 to 564 s each on 16 vCPUs (AMD EPYC)."]}